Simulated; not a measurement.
{"material": "Cr₃Si on 3C-SiC(001)", "family": "contacts to silicon carbide", "design": {"semiconductor": "3C-SiC", "face": "(001)", "contact": "Cr3Si"}, "name": "Cr₃Si on 3C-SiC(001)", "semiconductor": "3C-SiC", "semiconductor_face": "(001)", "contact": "Cr3Si", "contact_structure": "A15", "contact_space_group": "Pm-3n", "spin": "none, so any magnetic order is left out", "terminating_element": null, "segregated_element": null, "method": "Periodic cells of alternating semiconductor and contact, each with two interfaces and its own orientation of the contact, which takes the strain. The learned potential PET-MAD chose each cell's endings and arrangement. Our DFT code then relaxed all but the semiconductor's middle in r²SCAN (PAW, 480 eV). A barrier joins r²SCAN's Fermi level to the bulk's HSE06 band edges through the electrostatic potential in that middle, with spin–orbit coupling in the valence edge. It and the interface energy are means of the cell's two interfaces. The interface energy is against the bulk semiconductor and the strained contact, whose strain energy is the learned potential's, at the chemical potentials given, which are in the middle of any range that is left free, and against the pure element for any added atoms. That with no reservoir has each cell at the potentials that favour it least, of those that the two crystals allow. A relaxation has settled once its forces are under 0.12 eV/Å and the next step promises under 0.03 eV, or once they are under 0.35 eV/Å and two steps have gained under 0.03 eV.", "check_against_measurements": {"summary": "This method failed its comparison with measurements on such contacts. Against 8 published barriers of cleanly laid or reacted contacts on bare 6H-SiC, it was 0.39 eV off (root mean square), and 0.18 eV too high on average. Seven more, on oxygen-covered 3C-SiC, were 0.71 eV too low. Over all 15, the difference between two contacts was 0.51 eV off, which is worse than the 0.41 eV of predicting none, and had the right sign in only 12 of 23 pairs that differ by 0.2 eV or more. Most compounds, and interface energies, are unchecked. The calculated gaps are 0.11 to 0.14 eV under the measured ones in Hara's thesis (Kyoto University). So these values are this method's, and aren't known to be a real contact's.", "properties": {}}, "notes": ["every interface is clean and at 0 K; the search lets the outer 3 to 4 Å of each crystal mix, which for a reactive metal can take up most or all of the contact, as that may be only 11 Å thick", "the search is short and can miss the lowest arrangement, and the barriers have no image lowering or band bending", "the k-mesh is shifted to leave out the zone's centre, so states at a band's very edge aren't sampled; a negative barrier means that the Fermi level lies in the band, and its size is rough", "VASP supplied the band edges' small steps from the k-mesh to the true extrema, and the spin–orbit shift"], "electron_barrier_eV": 0.23, "hole_barrier_eV": 1.99, "hse06_band_gap_eV": 2.22, "interface_energy_J_per_m2": 2.66, "interface_energy_with_no_reservoir_J_per_m2": 3.09, "values_are": "means over the cells", "cells_without_a_result": 0, "barrier_standard_error_eV": 0.19, "barrier_standard_error_is": "from the 0.27 eV by which such a contact's cells usually scatter", "chemical_potentials_against_the_elements_eV": {"Si": -0.36, "C": -0.36, "Cr": -0.35}, "cells": [{"contact_face": "(110)", "contact_strains_percent": [3.1, -2.8], "area_angstrom2": 56.9, "formula": "C60Cr48Si86", "electron_barrier_eV": 0.2, "hole_barrier_eV": 2.02, "interface_energy_J_per_m2": 2.63, "k_mesh": [4, 4, 1], "largest_force_eV_per_angstrom": 0.06, "relaxation_settled": true, "thickest_mixed_layer_angstrom": 0.0, "contact_atoms": 68, "contact_atoms_over_3.6_angstrom_from_the_semiconductors": 48, "structure_from_the_learned_potential": {"lattice_angstrom": [[6.157, 0.0, 0.0], [0.0, 9.236, 0.0], [-1.588, -1.133, 37.684]], "species": ["Si", "Si", "Si", "Si", "Cr", "Cr", "Cr", "Cr", "Cr", "Cr", "Cr", "Cr", "Cr", "Cr", "Cr", "Cr", "Si", "Si", "Si", "Si", "Si", "Si", "Si", "Si", "Si", "Si", "C", "C", "C", "C", "C", "C", "Si", "Si", "Si", "Si", "Si", "Si", "C", "C", "C", "C", "C", "C", "Si", "Si", "Si", "Si", "Si", "Si", "C", "C", "C", "C", "C", "C", "Si", "Si", "Si", "Si", "Si", "Si", "C", "C", "C", "C", "C", "C", "Si", "Si", "Si", "Si", "Si", "Si", "C", "C", "C", "C", "C", "C", "Si", "Si", "Si", "Si", "Si", "Si", "C", "C", "C", "C", "C", "C", "Si", "Si", "Si", "Si", "Si", "Si", "C", "C", "C", "C", "C", "C", "Si", "Si", "Si", "Si", "Si", "Si", "C", "C", "C", "C", "C", "C", "Si", "Si", "Si", "Si", "Si", "Si", "C", "C", "C", "C", "C", "C", "Si", "Si", "Si", "Si", "Si", "Si", "C", "C", "C", "C", "C", "C", "Si", "Si", "Si", "Si", "Si", "Si", "Si", "Si", "Si", "Si", "Cr", "Cr", "Cr", "Cr", "Cr", "Cr", "Cr", "Cr", "Cr", "Cr", "Cr", "Cr", "Si", "Si", "Si", "Si", "Cr", "Cr", "Cr", "Cr", "Cr", "Cr", "Cr", "Cr", "Cr", "Cr", "Cr", "Cr", "Si", "Si", "Si", "Si", "Cr", "Cr", "Cr", "Cr", "Cr", "Cr", "Cr", "Cr", "Cr", "Cr", "Cr", "Cr"], "cartesian_positions_angstrom": [[0.048, 9.2, -15.044], [3.123, 6.893, -14.981], [3.121, 2.274, -14.972], [0.074, 4.585, -14.962], [2.305, 9.202, -14.245], [0.854, 2.279, -14.206], [0.858, 6.887, -14.204], [2.344, 4.584, -14.194], [4.703, 8.036, -13.476], [4.707, 1.129, -13.473], [4.658, 3.444, -13.437], [4.657, 5.717, -13.439], [0.817, 9.206, -12.743], [2.542, 6.993, -12.494], [2.579, 2.166, -12.452], [0.517, 4.6, -12.374], [3.177, 9.193, -12.079], [0.105, 2.238, -11.945], [0.091, 6.948, -11.947], [2.998, 4.587, -11.915], [4.469, 1.63, -10.469], [4.487, 7.628, -10.461], [4.817, 4.62, -10.426], [1.702, 7.62, -10.32], [1.707, 1.62, -10.302], [1.375, 4.617, -10.208], [4.603, 0.011, -9.398], [1.553, 9.238, -9.311], [4.614, 6.142, -9.284], [4.618, 3.104, -9.278], [1.53, 6.153, -9.162], [1.533, 3.09, -9.152], [6.146, 0.005, -8.24], [3.098, 9.239, -8.204], [3.097, 6.14, -8.149], [3.1, 3.104, -8.145], [6.13, 6.173, -8.144], [6.131, 3.071, -8.14], [6.143, 7.727, -7.102], [3.094, 7.708, -7.1], [6.145, 1.516, -7.098], [3.095, 1.534, -7.098], [6.135, 4.623, -7.066], [3.088, 4.623, -7.052], [1.54, 7.708, -6.006], [1.541, 1.531, -6.004], [4.619, 7.71, -5.988], [4.62, 1.528, -5.986], [1.532, 4.621, -5.985], [4.617, 4.621, -5.964], [1.538, 3.074, -4.91], [1.537, 6.166, -4.91], [1.54, 0.001, -4.908], [4.618, 3.072, -4.898], [4.618, 6.168, -4.897], [4.617, 0.001, -4.894], [3.079, 0.0, -3.81], [3.079, 3.079, -3.81], [3.079, 6.157, -3.81], [6.157, 0.0, -3.81], [6.157, 3.079, -3.81], [6.157, 6.157, -3.81], [3.079, 1.539, -2.721], [3.079, 4.618, -2.721], [3.079, 7.696, -2.721], [6.157, 1.539, -2.721], [6.157, 4.618, -2.721], [6.157, 7.696, -2.721], [4.618, 7.696, -1.633], [4.618, 1.539, -1.633], [4.618, 4.618, -1.633], [1.539, 7.696, -1.633], [1.539, 1.539, -1.633], [1.539, 4.618, -1.633], [4.618, 0.0, -0.544], [4.618, 3.079, -0.544], [4.618, 6.157, -0.544], [1.539, 0.0, -0.544], [1.539, 3.079, -0.544], [1.539, 6.157, -0.544], [0.0, 6.157, 0.544], [0.0, 0.0, 0.544], [0.0, 3.079, 0.544], [3.079, 6.157, 0.544], [3.079, 0.0, 0.544], [3.079, 3.079, 0.544], [0.0, 7.696, 1.633], [0.0, 1.539, 1.633], [0.0, 4.618, 1.633], [3.079, 7.696, 1.633], [3.079, 1.539, 1.633], [3.079, 4.618, 1.633], [1.539, 4.618, 2.721], [1.539, 7.696, 2.721], [1.539, 1.539, 2.721], [4.618, 4.618, 2.721], [4.618, 7.696, 2.721], [4.618, 1.539, 2.721], [1.539, 6.157, 3.81], [1.539, 0.0, 3.81], [1.539, 3.079, 3.81], [4.618, 6.157, 3.81], [4.618, 0.0, 3.81], [4.618, 3.079, 3.81], [3.079, 3.072, 4.9], [3.079, 6.16, 4.9], [3.079, -0.002, 4.898], [6.158, 3.072, 4.896], [6.157, 6.16, 4.896], [6.158, -0.002, 4.893], [0.0, 4.616, 5.977], [3.078, 4.616, 5.987], [0.002, 1.528, 5.99], [6.156, 7.703, 5.99], [3.083, 1.528, 6.001], [3.075, 7.704, 6.0], [1.534, 4.622, 7.063], [4.625, 4.606, 7.062], [4.621, 7.707, 7.078], [1.537, 1.521, 7.079], [4.628, 1.526, 7.086], [1.53, 7.702, 7.086], [4.612, 6.154, 8.134], [1.546, 3.074, 8.134], [4.643, 3.065, 8.17], [1.515, 6.163, 8.171], [4.628, -0.001, 8.215], [1.53, 9.228, 8.216], [3.071, 3.075, 9.209], [3.088, 6.149, 9.209], [6.109, 6.149, 9.249], [0.049, 3.074, 9.248], [3.08, 9.23, 9.293], [6.158, 9.23, 9.336], [3.079, 4.612, 10.27], [6.157, 4.612, 10.326], [3.083, 1.569, 10.343], [3.074, 7.654, 10.344], [6.066, 7.658, 10.42], [0.093, 1.566, 10.42], [1.517, 7.295, 11.334], [4.642, 1.927, 11.336], [1.569, 4.848, 11.347], [4.59, 4.373, 11.349], [4.514, 7.67, 11.56], [1.646, 1.552, 11.561], [1.573, 3.425, 13.22], [4.581, 5.792, 13.221], [4.57, 0.988, 13.359], [1.584, 8.23, 13.358], [2.046, 5.796, 13.812], [4.109, 3.417, 13.812], [2.123, 1.204, 13.935], [4.033, 8.012, 13.934], [-0.0, 4.603, 14.811], [0.009, 6.914, 14.83], [6.152, 2.291, 14.833], [0.0, 9.222, 14.89], [2.356, 3.46, 15.488], [3.805, 5.751, 15.49], [2.337, 8.064, 15.583], [3.822, 1.146, 15.587], [4.601, 3.458, 16.332], [1.559, 5.751, 16.331], [4.603, 8.055, 16.367], [1.555, 1.155, 16.371], [5.375, 5.752, 17.12], [5.374, 1.143, 17.151], [0.778, 8.065, 17.15], [0.785, 3.455, 17.124], [3.076, 6.908, 17.931], [3.083, 2.301, 17.938], [3.08, 4.606, 17.928], [3.081, 9.225, 17.948], [0.78, 5.754, 18.718], [0.781, 1.146, 18.738], [5.38, 8.066, 18.726], [5.377, 3.451, 18.727], [1.537, 8.066, 19.513], [1.544, 3.453, 19.522], [4.62, 5.76, 19.514], [4.617, 1.143, 19.528], [2.295, 5.753, 20.306], [2.291, 1.143, 20.312], [3.849, 8.066, 20.303], [3.872, 3.452, 20.312], [6.165, 6.907, 21.096], [6.16, 2.3, 21.11], [0.001, 4.603, 21.107], [0.01, 9.23, 21.1], [3.856, 5.746, 21.905], [3.861, 1.155, 21.916], [2.324, 8.068, 21.864], [2.296, 3.449, 21.938]]}, "structure_relaxed_in_r2scan": {"lattice_angstrom": [[6.157, 0.0, 0.0], [0.0, 9.236, 0.0], [-1.558, -1.139, 37.747]], "species": ["Si", "Si", "Si", "Si", "Cr", "Cr", "Cr", "Cr", "Cr", "Cr", "Cr", "Cr", "Cr", "Cr", "Cr", "Cr", "Si", "Si", "Si", "Si", "Si", "Si", "Si", "Si", "Si", "Si", "C", "C", "C", "C", "C", "C", "Si", "Si", "Si", "Si", "Si", "Si", "C", "C", "C", "C", "C", "C", "Si", "Si", "Si", "Si", "Si", "Si", "C", "C", "C", "C", "C", "C", "Si", "Si", "Si", "Si", "Si", "Si", "C", "C", "C", "C", "C", "C", "Si", "Si", "Si", "Si", "Si", "Si", "C", "C", "C", "C", "C", "C", "Si", "Si", "Si", "Si", "Si", "Si", "C", "C", "C", "C", "C", "C", "Si", "Si", "Si", "Si", "Si", "Si", "C", "C", "C", "C", "C", "C", "Si", "Si", "Si", "Si", "Si", "Si", "C", "C", "C", "C", "C", "C", "Si", "Si", "Si", "Si", "Si", "Si", "C", "C", "C", "C", "C", "C", "Si", "Si", "Si", "Si", "Si", "Si", "C", "C", "C", "C", "C", "C", "Si", "Si", "Si", "Si", "Si", "Si", "Si", "Si", "Si", "Si", "Cr", "Cr", "Cr", "Cr", "Cr", "Cr", "Cr", "Cr", "Cr", "Cr", "Cr", "Cr", "Si", "Si", "Si", "Si", "Cr", "Cr", "Cr", "Cr", "Cr", "Cr", "Cr", "Cr", "Cr", "Cr", "Cr", "Cr", "Si", "Si", "Si", "Si", "Cr", "Cr", "Cr", "Cr", "Cr", "Cr", "Cr", "Cr", "Cr", "Cr", "Cr", "Cr"], "cartesian_positions_angstrom": [[0.018, 9.211, -15.1], [3.073, 6.908, -15.051], [3.073, 2.293, -15.04], [0.041, 4.599, -15.02], [2.249, 9.218, -14.301], [0.829, 2.315, -14.228], [0.827, 6.876, -14.23], [2.295, 4.603, -14.223], [4.647, 8.053, -13.554], [4.65, 1.144, -13.554], [4.624, 3.44, -13.519], [4.62, 5.762, -13.526], [0.766, 9.219, -12.818], [2.529, 6.999, -12.522], [2.56, 2.197, -12.494], [0.482, 4.602, -12.406], [3.129, 9.213, -12.142], [0.059, 2.27, -11.994], [0.047, 6.931, -11.998], [3.017, 4.599, -11.974], [4.448, 1.633, -10.473], [4.461, 7.614, -10.469], [4.828, 4.618, -10.425], [1.68, 7.62, -10.343], [1.682, 1.616, -10.332], [1.398, 4.615, -10.237], [4.594, 0.005, -9.409], [1.541, 9.235, -9.33], [4.616, 6.135, -9.278], [4.618, 3.104, -9.274], [1.533, 6.148, -9.175], [1.534, 3.088, -9.169], [6.135, 0.001, -8.251], [3.089, 9.236, -8.211], [3.092, 6.131, -8.152], [3.095, 3.105, -8.15], [6.134, 6.17, -8.147], [6.134, 3.066, -8.145], [6.143, 7.724, -7.101], [3.092, 7.704, -7.102], [6.144, 1.513, -7.1], [3.092, 1.532, -7.1], [6.136, 4.619, -7.064], [3.084, 4.619, -7.049], [1.538, 7.707, -6.01], [1.538, 1.529, -6.009], [4.617, 7.708, -5.992], [4.617, 1.527, -5.992], [1.53, 4.618, -5.985], [4.615, 4.618, -5.969], [1.538, 3.071, -4.908], [1.538, 6.166, -4.908], [1.542, -0.0, -4.907], [4.619, 3.071, -4.898], [4.619, 6.165, -4.897], [4.618, -0.0, -4.895], [3.079, 0.0, -3.81], [3.079, 3.079, -3.81], [3.079, 6.157, -3.81], [6.157, 0.0, -3.81], [6.157, 3.079, -3.81], [6.157, 6.157, -3.81], [3.079, 1.539, -2.721], [3.079, 4.618, -2.721], [3.079, 7.696, -2.721], [6.157, 1.539, -2.721], [6.157, 4.618, -2.721], [6.157, 7.696, -2.721], [4.618, 7.696, -1.633], [4.618, 1.539, -1.633], [4.618, 4.618, -1.633], [1.539, 7.696, -1.633], [1.539, 1.539, -1.633], [1.539, 4.618, -1.633], [4.618, 0.0, -0.544], [4.618, 3.079, -0.544], [4.618, 6.157, -0.544], [1.539, 0.0, -0.544], [1.539, 3.079, -0.544], [1.539, 6.157, -0.544], [0.0, 6.157, 0.544], [0.0, 0.0, 0.544], [0.0, 3.079, 0.544], [3.079, 6.157, 0.544], [3.079, 0.0, 0.544], [3.079, 3.079, 0.544], [0.0, 7.696, 1.633], [0.0, 1.539, 1.633], [0.0, 4.618, 1.633], [3.079, 7.696, 1.633], [3.079, 1.539, 1.633], [3.079, 4.618, 1.633], [1.539, 4.618, 2.721], [1.539, 7.696, 2.721], [1.539, 1.539, 2.721], [4.618, 4.618, 2.721], [4.618, 7.696, 2.721], [4.618, 1.539, 2.721], [1.539, 6.157, 3.81], [1.539, 0.0, 3.81], [1.539, 3.079, 3.81], [4.618, 6.157, 3.81], [4.618, 0.0, 3.81], [4.618, 3.079, 3.81], [3.078, 3.075, 4.904], [3.079, 6.162, 4.904], [3.078, 0.0, 4.902], [6.158, 3.074, 4.899], [6.156, 6.163, 4.899], [6.157, -0.0, 4.897], [0.0, 4.619, 5.976], [3.077, 4.618, 5.988], [0.0, 1.529, 5.99], [6.157, 7.707, 5.992], [3.081, 1.53, 6.0], [3.074, 7.706, 6.001], [1.531, 4.627, 7.067], [4.625, 4.609, 7.065], [4.621, 7.712, 7.085], [1.534, 1.524, 7.085], [4.627, 1.528, 7.094], [1.53, 7.711, 7.096], [4.618, 6.156, 8.128], [1.539, 3.079, 8.129], [4.638, 3.07, 8.169], [1.518, 6.168, 8.169], [4.627, 0.002, 8.22], [1.529, 9.236, 8.224], [3.061, 3.08, 9.207], [3.096, 6.157, 9.207], [6.111, 6.157, 9.252], [0.045, 3.08, 9.252], [3.079, 9.237, 9.311], [6.156, 9.237, 9.357], [3.078, 4.619, 10.254], [6.157, 4.619, 10.322], [3.069, 1.582, 10.346], [3.086, 7.655, 10.346], [6.089, 7.656, 10.429], [0.068, 1.581, 10.43], [1.542, 7.289, 11.355], [4.614, 1.95, 11.354], [1.572, 4.83, 11.346], [4.584, 4.404, 11.344], [4.533, 7.653, 11.563], [1.624, 1.585, 11.564], [1.561, 3.441, 13.226], [4.597, 5.792, 13.224], [4.595, 0.981, 13.357], [1.557, 8.257, 13.357], [2.001, 5.808, 13.778], [4.152, 3.43, 13.78], [2.073, 1.209, 13.928], [4.088, 8.024, 13.924], [-0.001, 4.614, 14.791], [-0.008, 6.929, 14.824], [6.164, 2.303, 14.829], [-0.003, 9.234, 14.894], [2.368, 3.471, 15.464], [3.786, 5.759, 15.459], [2.356, 8.086, 15.539], [3.802, 1.148, 15.544], [4.598, 3.465, 16.324], [1.558, 5.766, 16.322], [4.596, 8.059, 16.372], [1.56, 1.169, 16.376], [5.368, 5.761, 17.106], [5.379, 1.158, 17.146], [0.78, 8.074, 17.146], [0.788, 3.467, 17.111], [3.072, 6.916, 17.931], [3.087, 2.313, 17.937], [3.077, 4.613, 17.926], [3.082, 9.234, 17.949], [0.775, 5.761, 18.708], [0.778, 1.159, 18.728], [5.384, 8.075, 18.719], [5.378, 3.464, 18.717], [1.537, 8.076, 19.515], [1.54, 3.462, 19.518], [4.62, 5.767, 19.502], [4.62, 1.154, 19.521], [2.307, 5.761, 20.309], [2.308, 1.161, 20.324], [3.839, 8.077, 20.306], [3.857, 3.46, 20.321], [6.158, 6.913, 21.085], [6.156, 2.307, 21.102], [-0.003, 4.617, 21.098], [0.004, 9.239, 21.092], [3.861, 5.748, 21.896], [3.862, 1.172, 21.91], [2.331, 8.078, 21.882], [2.294, 3.461, 21.929]]}}, {"contact_face": "(100)", "contact_strains_percent": [-2.8, -2.8], "area_angstrom2": 37.9, "formula": "C36Cr40Si54", "electron_barrier_eV": 0.25, "hole_barrier_eV": 1.97, "interface_energy_J_per_m2": 2.69, "k_mesh": [4, 4, 1], "largest_force_eV_per_angstrom": 0.108, "relaxation_settled": true, "thickest_mixed_layer_angstrom": 0.0, "contact_atoms": 54, "contact_atoms_over_3.6_angstrom_from_the_semiconductors": 38, "structure_from_the_learned_potential": {"lattice_angstrom": [[6.157, 0.0, 0.0], [0.0, 6.157, 0.0], [0.134, -0.149, 37.12]], "species": ["Si", "Si", "Cr", "Cr", "Cr", "Cr", "Cr", "Cr", "Cr", "Cr", "Cr", "Cr", "Si", "Si", "Si", "Si", "Si", "Si", "C", "C", "C", "C", "Si", "Si", "Si", "Si", "C", "C", "C", "C", "Si", "Si", "Si", "Si", "C", "C", "C", "C", "Si", "Si", "Si", "Si", "C", "C", "C", "C", "Si", "Si", "Si", "Si", "C", "C", "C", "C", "Si", "Si", "Si", "Si", "C", "C", "C", "C", "Si", "Si", "Si", "Si", "C", "C", "C", "C", "Si", "Si", "Si", "Si", "C", "C", "C", "C", "Si", "Si", "Si", "Si", "C", "C", "C", "C", "Si", "Si", "Si", "Si", "Si", "Si", "Cr", "Cr", "Cr", "Cr", "Cr", "Cr", "Cr", "Cr", "Cr", "Cr", "Si", "Si", "Cr", "Cr", "Si", "Si", "Cr", "Cr", "Cr", "Cr", "Cr", "Cr", "Si", "Si", "Cr", "Cr", "Cr", "Cr", "Cr", "Cr", "Si", "Si", "Cr", "Cr", "Cr", "Cr", "Cr", "Cr"], "cartesian_positions_angstrom": [[3.686, 2.298, -14.602], [0.608, 5.377, -14.602], [6.009, 3.059, -14.591], [2.93, 6.138, -14.591], [1.37, 1.547, -14.58], [4.449, 4.625, -14.58], [2.151, 3.845, -13.332], [5.23, 0.767, -13.332], [4.472, 3.072, -12.426], [1.394, 6.151, -12.426], [2.941, 1.516, -12.362], [6.02, 4.594, -12.362], [0.6, 2.3, -12.329], [3.678, 5.378, -12.329], [4.358, 1.562, -10.389], [1.28, 4.64, -10.389], [4.868, 4.59, -10.291], [1.79, 1.511, -10.291], [1.543, 3.098, -9.291], [4.622, 0.019, -9.291], [1.535, 6.142, -9.24], [4.614, 3.063, -9.24], [3.08, 6.146, -8.172], [0.002, 3.067, -8.172], [3.076, 3.098, -8.168], [6.155, 0.019, -8.168], [3.074, 1.542, -7.095], [6.152, 4.621, -7.095], [0.003, 1.544, -7.078], [3.081, 4.622, -7.078], [4.615, 1.543, -5.99], [1.536, 4.621, -5.99], [1.542, 1.54, -5.987], [4.62, 4.619, -5.987], [1.539, 0.002, -4.903], [1.539, 3.081, -4.904], [4.618, 0.002, -4.904], [4.617, 3.08, -4.902], [3.079, 3.079, -3.81], [3.079, 0.0, -3.81], [6.157, 3.079, -3.81], [6.157, 0.0, -3.81], [3.079, 4.618, -2.721], [3.079, 1.539, -2.721], [6.157, 4.618, -2.721], [6.157, 1.539, -2.721], [4.618, 1.539, -1.633], [4.618, 4.618, -1.633], [1.539, 1.539, -1.633], [1.539, 4.618, -1.633], [4.618, 3.079, -0.544], [4.618, 0.0, -0.544], [1.539, 3.079, -0.544], [1.539, 0.0, -0.544], [0.0, 0.0, 0.544], [0.0, 3.079, 0.544], [3.079, 0.0, 0.544], [3.079, 3.079, 0.544], [0.0, 1.539, 1.633], [0.0, 4.618, 1.633], [3.079, 1.539, 1.633], [3.079, 4.618, 1.633], [1.539, 4.618, 2.721], [1.539, 1.539, 2.721], [4.618, 4.618, 2.721], [4.618, 1.539, 2.721], [1.539, 0.0, 3.81], [1.539, 3.079, 3.81], [4.618, 0.0, 3.81], [4.618, 3.079, 3.81], [3.08, 3.074, 4.897], [3.078, 0.0, 4.894], [6.156, 3.079, 4.894], [6.158, -0.005, 4.897], [6.158, 1.54, 5.985], [3.079, 4.619, 5.985], [6.157, 4.612, 6.003], [3.078, 1.533, 6.001], [1.555, 4.612, 7.077], [4.633, 1.534, 7.076], [1.524, 1.538, 7.079], [4.602, 4.616, 7.08], [1.519, 6.15, 8.147], [4.598, 3.071, 8.147], [4.632, 0.002, 8.2], [1.553, 3.079, 8.2], [6.124, 3.325, 9.2], [3.046, 0.247, 9.2], [0.018, 5.891, 9.295], [3.097, 2.813, 9.294], [0.745, 2.14, 11.24], [3.823, 5.218, 11.24], [6.12, 4.479, 11.274], [3.042, 1.4, 11.274], [4.596, 2.933, 11.336], [1.517, 6.012, 11.336], [2.288, 3.693, 12.247], [5.367, 0.615, 12.247], [-0.007, 2.911, 13.49], [3.072, 5.989, 13.49], [4.586, 4.47, 13.504], [1.507, 1.391, 13.504], [3.823, 2.148, 13.513], [0.745, 5.226, 13.513], [2.29, 3.694, 14.579], [5.369, 0.615, 14.579], [0.75, 2.156, 15.748], [3.828, 5.235, 15.748], [4.594, 2.921, 15.753], [1.516, 5.999, 15.753], [3.062, 1.387, 15.756], [6.14, 4.466, 15.756], [2.289, 3.692, 16.887], [5.368, 0.614, 16.887], [3.829, 2.154, 18.016], [0.75, 5.233, 18.016], [3.063, 5.998, 18.016], [6.142, 2.919, 18.016], [1.515, 1.388, 18.016], [4.593, 4.467, 18.016], [2.289, 3.693, 19.144], [5.368, 0.614, 19.144], [0.751, 2.154, 20.282], [3.829, 5.233, 20.282], [4.594, 2.92, 20.278], [1.515, 5.999, 20.278], [3.062, 1.386, 20.278], [6.14, 4.465, 20.278], [2.288, 3.694, 21.45], [5.367, 0.615, 21.45]]}, "structure_relaxed_in_r2scan": {"lattice_angstrom": [[6.157, 0.0, 0.0], [0.0, 6.157, 0.0], [0.041, -0.039, 37.301]], "species": ["Si", "Si", "Cr", "Cr", "Cr", "Cr", "Cr", "Cr", "Cr", "Cr", "Cr", "Cr", "Si", "Si", "Si", "Si", "Si", "Si", "C", "C", "C", "C", "Si", "Si", "Si", "Si", "C", "C", "C", "C", "Si", "Si", "Si", "Si", "C", "C", "C", "C", "Si", "Si", "Si", "Si", "C", "C", "C", "C", "Si", "Si", "Si", "Si", "C", "C", "C", "C", "Si", "Si", "Si", "Si", "C", "C", "C", "C", "Si", "Si", "Si", "Si", "C", "C", "C", "C", "Si", "Si", "Si", "Si", "C", "C", "C", "C", "Si", "Si", "Si", "Si", "C", "C", "C", "C", "Si", "Si", "Si", "Si", "Si", "Si", "Cr", "Cr", "Cr", "Cr", "Cr", "Cr", "Cr", "Cr", "Cr", "Cr", "Si", "Si", "Cr", "Cr", "Si", "Si", "Cr", "Cr", "Cr", "Cr", "Cr", "Cr", "Si", "Si", "Cr", "Cr", "Cr", "Cr", "Cr", "Cr", "Si", "Si", "Cr", "Cr", "Cr", "Cr", "Cr", "Cr"], "cartesian_positions_angstrom": [[3.743, 2.233, -14.672], [0.665, 5.311, -14.672], [6.048, 3.008, -14.671], [2.969, 6.087, -14.671], [1.427, 1.478, -14.661], [4.505, 4.556, -14.661], [2.2, 3.774, -13.419], [5.279, 0.696, -13.419], [4.511, 2.956, -12.466], [1.432, 6.034, -12.466], [3.002, 1.461, -12.424], [6.08, 4.54, -12.424], [0.665, 2.226, -12.431], [3.743, 5.305, -12.431], [4.34, 1.58, -10.361], [1.262, 4.658, -10.362], [4.891, 4.57, -10.302], [1.812, 1.491, -10.302], [1.542, 3.09, -9.308], [4.62, 0.011, -9.307], [1.532, 6.145, -9.22], [4.61, 3.067, -9.22], [3.085, 6.14, -8.172], [0.006, 3.06, -8.174], [3.068, 3.1, -8.17], [6.146, 0.023, -8.17], [3.073, 1.542, -7.096], [6.152, 4.62, -7.099], [0.002, 1.542, -7.068], [3.08, 4.62, -7.069], [4.61, 1.543, -5.992], [1.531, 4.622, -5.994], [1.543, 1.541, -5.986], [4.622, 4.62, -5.988], [1.539, 0.0, -4.901], [1.54, 3.084, -4.901], [4.619, 0.004, -4.901], [4.618, 3.08, -4.901], [3.079, 3.079, -3.81], [3.079, 0.0, -3.81], [6.157, 3.079, -3.81], [6.157, 0.0, -3.81], [3.079, 4.618, -2.721], [3.079, 1.539, -2.721], [6.157, 4.618, -2.721], [6.157, 1.539, -2.721], [4.618, 1.539, -1.633], [4.618, 4.618, -1.633], [1.539, 1.539, -1.633], [1.539, 4.618, -1.633], [4.618, 3.079, -0.544], [4.618, 0.0, -0.544], [1.539, 3.079, -0.544], [1.539, 0.0, -0.544], [0.0, 0.0, 0.544], [0.0, 3.079, 0.544], [3.079, 0.0, 0.544], [3.079, 3.079, 0.544], [0.0, 1.539, 1.633], [0.0, 4.618, 1.633], [3.079, 1.539, 1.633], [3.079, 4.618, 1.633], [1.539, 4.618, 2.721], [1.539, 1.539, 2.721], [4.618, 4.618, 2.721], [4.618, 1.539, 2.721], [1.539, 0.0, 3.81], [1.539, 3.079, 3.81], [4.618, 0.0, 3.81], [4.618, 3.079, 3.81], [3.081, 3.069, 4.901], [3.077, 0.004, 4.899], [6.155, 3.081, 4.899], [6.159, -0.008, 4.901], [6.158, 1.539, 5.979], [3.08, 4.617, 5.977], [6.157, 4.613, 6.006], [3.079, 1.534, 6.009], [1.56, 4.606, 7.079], [4.639, 1.527, 7.081], [1.519, 1.544, 7.085], [4.598, 4.622, 7.083], [1.526, 6.147, 8.131], [4.604, 3.07, 8.13], [4.628, 0.001, 8.218], [1.549, 3.081, 8.218], [6.108, 3.35, 9.212], [3.029, 0.272, 9.212], [0.04, 5.878, 9.273], [3.118, 2.8, 9.273], [0.693, 2.199, 11.342], [3.772, 5.278, 11.342], [6.083, 4.535, 11.334], [3.005, 1.457, 11.334], [4.504, 2.967, 11.377], [1.425, 6.046, 11.377], [2.242, 3.734, 12.329], [5.32, 0.656, 12.329], [-0.054, 2.96, 13.572], [3.024, 6.039, 13.572], [4.555, 4.503, 13.581], [1.476, 1.425, 13.581], [3.779, 2.198, 13.581], [0.7, 5.277, 13.581], [2.239, 3.737, 14.63], [5.318, 0.658, 14.63], [0.702, 2.191, 15.829], [3.781, 5.27, 15.829], [4.542, 2.952, 15.839], [1.463, 6.03, 15.839], [3.018, 1.43, 15.836], [6.097, 4.509, 15.836], [2.24, 3.73, 16.97], [5.318, 0.652, 16.97], [3.778, 2.192, 18.106], [0.699, 5.27, 18.106], [3.02, 6.03, 18.102], [6.098, 2.952, 18.102], [1.459, 1.434, 18.109], [4.538, 4.512, 18.109], [2.238, 3.733, 19.241], [5.316, 0.654, 19.241], [0.699, 2.195, 20.382], [3.777, 5.274, 20.382], [4.537, 2.956, 20.372], [1.459, 6.035, 20.372], [3.017, 1.433, 20.375], [6.095, 4.511, 20.375], [2.244, 3.732, 21.581], [5.322, 0.654, 21.581]]}}], "notes_on_the_results": {"notes": ["the search could add or remove atoms at the chemical potentials given, as if from a reservoir, and the interface energy includes what that gained; had the two crystals been their only source, with pure elements left over, the same cells would give 3.09 J/m², or less if those elements reacted in turn"]}, "run_times": ["structure search with the learned potential PET-MAD, 2 runs (130 to 194 atoms): 752 to 1,363 s each on 16 vCPUs (AMD EPYC).", "r²SCAN relaxation in our DFT code, 2 runs (130 to 194 atoms): 112 to 184 s each on 16 vCPUs (AMD EPYC, Intel Xeon).", "r²SCAN single point in our DFT code (194 atoms): 1,188 s on 16 vCPUs (AMD EPYC).", "r²SCAN single point in our DFT code (130 atoms): 137 s on 16 vCPUs (Intel Xeon)."]}